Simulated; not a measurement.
{"formula": "KDyS2", "space_group": "R-3m", "property": "point defect", "of": {"defect": "Ba on K's site"}, "method": {"name": "r²SCAN+rVV10 supercell at one k-point, searched from several starting structures in PBEsol, corrected for its size, and set against HSE06's band edges", "program": "VASP 6.6.1, with our DFT code for the band edges and the permittivity, and pydefect 0.10.1 for the correction"}, "notes": ["Charges from +1 to −1 were calculated, in a supercell of 48 atoms whose images lie 11.1 Å apart. There, at one mean-value k-point, away from Γ, VASP relaxed ten defect structures with PBEsol, and then, with r²SCAN+rVV10, the best at each charge that the defect held. A relaxation stops, often at its first step in the second functional, once it is predicted to gain under 4 meV more in the first or 8 meV in the second, and that gain is counted. One that runs out of steps may have up to 50 meV left. The size correction (after Kumagai and Oba) uses a static permittivity of 6.9 to 13.2 by axis.", "The remaining notes are on the crystal's structure and ground state.", "Dy is calculated as trivalent, with its 4f electrons held in the core, so their moment and levels are left out. Its PAW file is pslibrary's, regenerated with an added f projector that was set by agreement with VASP.", "The gap in r²SCAN+rVV10 is usually too narrow, but the 4f levels that are left out, above all Pr's and Tb's, can really lie inside a wide gap, and make the real one narrower still."], "caution": "Some of these results are doubtful; see the notes after them.", "values": {"host_band_gap_eV": 3.22, "stable_charges": [1, 0], "transition_levels": [{"charges": "+1/0", "above_valence_band_eV": 3.15, "below_conduction_band_eV": 0.06, "kind": "shallow donor"}], "formation_energy_with_fermi_level_at_valence_band_top_eV": {"+1": -2.6, "0": 0.55}, "formation_energy_with_fermi_level_in_mid_gap_eV": -0.99, "growth_for_these_energies": {"favours_the_defect": "most", "chemical_potentials_from_elements_at_0_K_eV": {"Ba": -1.53, "K": -0.79}, "in_equilibrium_with": ["solid BaS from the Materials Project", "solid DyS from the Materials Project"]}}, "structure": {"cell": {"a": 4.016, "c": 21.791}, "sites": [["K", "3a", 0, 0, 0], ["Dy", "3b", 0, 0, 0.5], ["S", "6c", 0, 0, 0.2347]], "relaxed_in": "r²SCAN+rVV10", "starting_structure": "a measured one from the Crystallography Open Database"}, "ground_state": {"method": "r²SCAN+rVV10", "program": "our DFT code", "energy_above_hull_meV_per_atom": 0, "magnetic_order_without_4f_moments": "none"}, "notes_on_the_results": {"notes": ["Aligned by the mean electrostatic potential, HSE06's valence-band top lies 0.36 eV below r²SCAN+rVV10's, and its conduction-band bottom 0.22 eV above r²SCAN+rVV10's, whose gap is 2.64 eV with the supercell's settings. The 4f electrons of Dy are held in the core, so any band edge, level or trapping that they would bring is left out. Unless it is said below, a deep level stays put while those edges move, so its depth changes by that edge's shift.", "The level (+1/0) is shallow: no deeper state of its electron was found by a search that began in PBEsol, and a hydrogen-like model with a calculated band mass of 0.53 free-electron masses binds it by roughly 0.064 eV.", "At a charge of +1, it has 6 S at 3.14 Å, where K had 6 S at 3.16 Å.", "At a charge of −1 the extra electrons spread widely from each of the search's usual starting structures that settled in PBEsol, whose conduction band lies too low. So four distorted starting structures were relaxed again at a k-point where that band lies 0.28 eV higher. None gave a settled structure with those electrons localised in the gap. A DX centre isn't ruled out.", "With the Fermi level less than 2.60 eV above the valence-band top its energy is below zero, so it would form until it had pushed the Fermi level back.", "Only the nearest neighbours are listed, so longer bonds may be left out. HSE06 often makes so wide a gap too narrow, by a few tenths of an eV or, in the widest, by over 2 eV, so levels may lie further from one edge or both than is given, and one just inside the true gap may be missed. The edges' error also passes into the formation energies of charged states, and of those with a shallow or localised carrier.", "The remaining notes are on the crystal's structure and ground state.", "Learned potentials relaxed some other structures of this formula and put them higher, and DFT didn't calculate them, so one may still be lower."], "on_the_method": {"known_error": "Twenty donors' levels were 0.15 eV from measured ones on average, but the seven deeper than 0.1 eV were 0.4 off and the worst 1.4; formation energies were 0.5 eV off for Schottky and Frenkel pairs, nearly all in halides, and a like calculation of neutral oxygen vacancies was 0.8 eV off."}}, "run_times": {"this_property": ["Our DFT code, r²SCAN single point, 2 runs (4 atoms): 6 s (108 k-points) and 8 s (400 k-points) on 4 vCPUs (AMD EPYC).", "Our DFT code, r²SCAN single point with band energies, 3 runs (4 atoms): from 6 s (108 k-points, bands at 8 k-points) to 8 s (108 k-points, bands at 68 k-points) on 4 vCPUs (AMD EPYC), summing to 20 s.", "Our DFT code, HSE06 single point (4 atoms, 108 k-points): 11 s on 16 vCPUs (AMD EPYC).", "Our DFT code, r²SCAN DFPT Γ-point phonons, permittivity and Born charges with their ground state (4 atoms, 108 k-points, 256-point k-mesh for the field's response in a reduced basis, 400-point k-mesh for the sum of the electric susceptibility): 2.8 min on 4 vCPUs (AMD EPYC).", "pydefect, finite-size charge corrections, 9 runs: 2 s each on 4 vCPUs (AMD EPYC), summing to 18 s.", "Its runs, timed or not, include those on the perfect crystal, and any on an element, but not those behind its hull of competing phases."]}}